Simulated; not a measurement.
{"formula": "CeNdGeCl2", "space_group": "P3m1", "property": "effective masses", "method": {"name": "r²SCAN+rVV10 without spin–orbit coupling or phonons, as the bare bands' conductivity masses, averaged over each edge's carriers at 300 K", "program": "Our DFT code and BoltzTraP2 26.3.1", "known_error": "We have no test on magnets or on bands as narrow as its holes', whose masses depend strongly on the functional, and whose real carriers often hop as small polarons."}, "notes": ["A carrier's mass is the harmonic mean over directions.", "The distance to the next band is the least at one k-point, among the states within 0.1 eV of the edge.", "The masses are averaged over magnetic domains.", "Real 4f levels, which are left out, can lie within the gap, and then take the place of a band edge.", "The moments are held in their order, which a real crystal may have lost at 300 K. Another order, even of nearly the same energy, can halve or double a heavy mass.", "Values are capped at 50 mₑ. A heavier mass is only rough, and the interpolation's noise can make it far too light.", "The magnetic cell is 4 times as large as the crystal's primitive cell. That folds the bands, so the next band can be the same one, brought from another wavevector.", "The remaining notes are on the crystal's structure and ground state.", "Nd is calculated as trivalent, with its 4f electrons held in the core, so their moment and levels are left out. Its PAW file is pslibrary's, regenerated with an added f projector that was set by agreement with VASP.", "Beside the open 4f shell of trivalent Ce, Eu or Yb, the gap in r²SCAN+rVV10 usually opens at the 4f levels, and was 4 to 8 times too narrow in our tests on five oxides.", "r²SCAN+rVV10 can choose the wrong magnetic order, or give one to a crystal that really has none."], "caution": "Some of these results are doubtful; see the notes after them.", "values": {"electron_mass_mₑ": 0.37, "electron_masses_by_direction_mₑ": {"in the ab plane": 0.29, "along c": 0.77}, "electron_density_of_states_mass_mₑ": 0.99, "effective_density_of_conduction_states_at_300_K_per_cm3": 2.5e+19, "distance_to_the_next_conduction_band_of_its_spin_eV": 0.0, "hole_mass_mₑ": "over 50", "hole_masses_by_direction_mₑ": {"in the ab plane": 46, "along c": "over 50"}, "hole_density_of_states_mass_mₑ": 21, "effective_density_of_valence_states_at_300_K_per_cm3": 2.5e+21, "distance_to_the_next_valence_band_of_its_spin_eV": 0.0}, "structure": {"cell": {"a": 4.295, "c": 8.934}, "sites": [["Ce", "1a", 0, 0, 0], ["Nd", "1b", "1/3", "2/3", 0.3776], ["Ge", "1c", "2/3", "1/3", 0.1897], ["Cl", "1a", 0, 0, 0.5481], ["Cl", "1b", "1/3", "2/3", 0.8304]], "relaxed_in": "r²SCAN+rVV10", "starting_structure": "a calculated one from the Open Quantum Materials Database"}, "ground_state": {"method": "r²SCAN+rVV10", "program": "our DFT code", "energy_above_hull_meV_per_atom": 0, "magnetic_order_without_the_4f_moments_of_Nd": "antiferromagnetic"}, "notes_on_the_results": {"notes": ["Two bands of one spin meet at the conduction bottom, to within 5 meV.", "Holes: 45.5 mₑ in the ab plane and 1100 along c, with a harmonic mean of 67. Their density-of-states mass, with all bands and valleys, is 21.2 mₑ. At the edge's own wavevector, the next band of its spin lies 0.06 eV lower. Among the states within 0.1 eV of the edge, that vertical distance falls to zero.", "The gap of these bands, 0.13 eV, is well under HSE06's, 0.57, so a light band's mass is probably too light.", "The conduction band may be cerium's 4f, which r²SCAN misplaces.", "The remaining notes are on the crystal's structure and ground state.", "The crystal's relaxation moved far from the starting structure.", "r²SCAN leaves the 4f electron of trivalent Ce at the Fermi level, which can make an insulator a metal. A partly filled 4f shell has several states in r²SCAN, and a calculation can end in one that is up to 0.1 eV per atom above the lowest. Nd is really divalent in salts such as its diiodide, but is held trivalent here. So this crystal may really lie above a mixture that holds Nd²⁺."]}, "run_times": {"this_property": ["Our DFT code, r²SCAN+rVV10 single point with band energies, with its SCF unconverged, 7 runs (20 atoms, 216 k-points, spin-polarised): from 14 min (bands at 190 k-points) to 29 min (bands at 320 k-points) on 16 vCPUs, summing to 2.9 h.", "Our DFT code, r²SCAN+rVV10 single point with band energies, 7 runs (20 atoms, 216 k-points, spin-polarised): from 7.4 min (bands at 30 k-points) to 24 min (bands at 320 k-points) on 16 vCPUs, summing to 2.1 h.", "BoltzTraP2, band interpolation and Boltzmann transport (20 atoms, 14 bands, 702 irreducible k-points): 15 s on 4 vCPUs (Intel Xeon).", "Together these used 80 vCPU-hours."]}}